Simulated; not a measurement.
{"formula": "Rb2S", "space_group": "Fm-3m", "property": "relaxed structure and ground state", "method": {"name": "optB88-vdW", "program": "VASP 6.6.1", "in_general": "The crystal is relaxed with density functional theory in VASP, a plane-wave PAW code, using optB88-vdW, a nonlocal van der Waals functional, with spin. DFT starts from a learned potential's guess (PET-MAD or PET-OMat) where that lies near the starting structure, and from the starting structure too where the guess goes far. A few collinear magnetic orders are tried wherever a moment survives, and the relaxation keeps the starting symmetry unless such an order lowers it. All this is at 0 K, for perfectly ordered crystals, without zero-point energy, spin–orbit coupling or a Hubbard U. VASP gives the energies, forces and stresses, and our own optimiser moves the atoms and the cell, with the stress corrected for the finite cutoff."}, "structure": {"cell": {"a": 7.72}, "sites": [["Rb", "8c", 0.25, 0.25, 0.25], ["S", "4a", 0, 0, 0]], "relaxed_in": "optB88-vdW", "starting_structure": "a measured one from the Crystallography Open Database", "before_relaxation": {"space_group": "Fm-3m", "cell": {"a": 7.65}, "sites": [["Rb", "8c", 0.25, 0.25, 0.25], ["S", "4a", 0, 0, 0]]}}, "values": {"volume_Å3_per_atom": 38.34, "density_g_per_cm3": 2.93, "formation_energy_eV_per_atom": -1.17, "band_gap_eV": 1.85, "least_direct_gap_eV": 2.25, "magnetic_order": "none"}, "measured": ["Measured at an unlisted temperature: a = 7.650 Å (Wyckoff, Crystal Structures, volume 1, 1963; COD 9009068). The relaxed volume is 2.8% larger."], "notes_on_the_results": {"notes": ["Relaxed Rb₂S: space group Fm-3m, 3 atoms in the primitive cell, 38.34 Å³ per atom, 2.93 g/cm³", "Neighbours: Rb has 4 S at 3.34 Å [RbS₄ tetrahedron]. S has 8 Rb at 3.34 Å [SRb₈ cube]. The shortest Rb–Rb distance is 3.86 Å.", "Formation energy: −1.170 eV per atom, from bcc Rb (space group Im-3m) and orthorhombic S₈ (space group Fddd).", "Magnetism: no moments survive from a start with parallel spins.", "Band gap (optB88-vdW): 1.85 eV, indirect, from X to Γ. The least direct gap is 2.25 eV, at Γ."]}, "run_times": {"this_calculation": ["VASP, optB88-vdW single point (3 atoms, 4×4×4 k-mesh, spin-polarised, light settings): 26 s on 16 vCPUs (AMD EPYC).", "The learned potential PET-OMat, finite-difference Hessian to precondition DFT's relaxation, 2 runs (3 atoms): 7 to 8 s each on 4 vCPUs (Intel Xeon).", "VASP, optB88-vdW relaxation, 2 runs (3 atoms, 3 steps): 45 s (4×4×4 k-mesh) and 62 s (6×6×6 k-mesh) on 16 vCPUs (Intel Xeon).", "VASP, optB88-vdW single point with band energies (3 atoms, 5×5×5 k-mesh, bands at 38 k-points): 64 s on 16 vCPUs (AMD EPYC).", "Together these used 54 vCPU-minutes."]}}